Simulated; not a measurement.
{"formula": "C17H9F4N", "space_group": "P-1", "property": "electric field gradients and quadrupole couplings", "method": {"name": "r²SCAN+rVV10", "program": "dft", "known_error": "In our tests on 74 crystals, 83 quadrupole couplings of various elements lay typically 10% from the measured ones, and within 25% four times in five, though small ones can be far off."}, "notes": ["The gradients are for atoms at rest. Vzz is the tensor's principal value of largest size. A coupling is the size of eQVzz/h, for the isotope's tabulated quadrupole moment Q (Stone, IAEA, INDC(NDS)-0833, 2021). A site's number counts its element's sites in the structure's order.", "Our tests had no ²H, and no ¹⁴N in a molecule. Where water or a CH₃, NH₃ or NH₄ group turns, a measured coupling is an average, and can be far smaller.", "The remaining notes are on the crystal's structure and ground state.", "In a crystal of molecules, the gap in r²SCAN+rVV10 was typically 35 to 45% narrower than by G₀W₀ in our tests."], "caution": "Some of these results are doubtful; see the notes after them.", "values": {"sites": {"C1": {"Vzz_1e21_V_per_m2": 2.78, "asymmetry": 0.2}, "C2": {"Vzz_1e21_V_per_m2": 4.26, "asymmetry": 0.45}, "C3": {"Vzz_1e21_V_per_m2": 3.12, "asymmetry": 0.07}, "C4": {"Vzz_1e21_V_per_m2": 2.99, "asymmetry": 0.25}, "C5": {"Vzz_1e21_V_per_m2": -1.88, "asymmetry": 0.86}, "C6": {"Vzz_1e21_V_per_m2": 3.05, "asymmetry": 0.75}, "C7": {"Vzz_1e21_V_per_m2": 2.98, "asymmetry": 0.17}, "C8": {"Vzz_1e21_V_per_m2": 2.52, "asymmetry": 0.42}, "C9": {"Vzz_1e21_V_per_m2": 2.63, "asymmetry": 0.17}, "C10": {"Vzz_1e21_V_per_m2": 2.25, "asymmetry": 0.05}, "C11": {"Vzz_1e21_V_per_m2": 2.7, "asymmetry": 0.16}, "C12": {"Vzz_1e21_V_per_m2": 2.87, "asymmetry": 0.2}, "C13": {"Vzz_1e21_V_per_m2": 3.27, "asymmetry": 0.02}, "C14": {"Vzz_1e21_V_per_m2": 4.33, "asymmetry": 0.44}, "C15": {"Vzz_1e21_V_per_m2": 2.71, "asymmetry": 0.26}, "C16": {"Vzz_1e21_V_per_m2": 3.02, "asymmetry": 0.76}, "C17": {"Vzz_1e21_V_per_m2": 3.11, "asymmetry": 0.1}, "H1": {"Vzz_1e21_V_per_m2": 2.85, "asymmetry": 0.05, "isotope": "2H", "quadrupole_coupling_size_MHz": 0.197, "highest_NQR_line_MHz": 0.151}, "H2": {"Vzz_1e21_V_per_m2": 2.88, "asymmetry": 0.06, "isotope": "2H", "quadrupole_coupling_size_MHz": 0.199, "highest_NQR_line_MHz": 0.152}, "H3": {"Vzz_1e21_V_per_m2": 2.88, "asymmetry": 0.07, "isotope": "2H", "quadrupole_coupling_size_MHz": 0.199, "highest_NQR_line_MHz": 0.152}, "H4": {"Vzz_1e21_V_per_m2": 2.91, "asymmetry": 0.07, "isotope": "2H", "quadrupole_coupling_size_MHz": 0.201, "highest_NQR_line_MHz": 0.154}, "H5": {"Vzz_1e21_V_per_m2": 2.92, "asymmetry": 0.05, "isotope": "2H", "quadrupole_coupling_size_MHz": 0.201, "highest_NQR_line_MHz": 0.154}, "H6": {"Vzz_1e21_V_per_m2": 2.88, "asymmetry": 0.06, "isotope": "2H", "quadrupole_coupling_size_MHz": 0.199, "highest_NQR_line_MHz": 0.152}, "H7": {"Vzz_1e21_V_per_m2": 2.87, "asymmetry": 0.06, "isotope": "2H", "quadrupole_coupling_size_MHz": 0.199, "highest_NQR_line_MHz": 0.152}, "H8": {"Vzz_1e21_V_per_m2": 2.87, "asymmetry": 0.05, "isotope": "2H", "quadrupole_coupling_size_MHz": 0.198, "highest_NQR_line_MHz": 0.151}, "H9": {"Vzz_1e21_V_per_m2": 2.92, "asymmetry": 0.06, "isotope": "2H", "quadrupole_coupling_size_MHz": 0.202, "highest_NQR_line_MHz": 0.154}, "N": {"Vzz_1e21_V_per_m2": -7.98, "asymmetry": 0.11, "Vzz_axis": "at 59° to its shortest bond (to C)", "isotope": "14N", "quadrupole_coupling_size_MHz": 3.95, "highest_NQR_line_MHz": 3.06}, "F1": {"Vzz_1e21_V_per_m2": 27.4, "asymmetry": 0.17}, "F2": {"Vzz_1e21_V_per_m2": 28.5, "asymmetry": 0.12}, "F3": {"Vzz_1e21_V_per_m2": 27.5, "asymmetry": 0.18}, "F4": {"Vzz_1e21_V_per_m2": 28.4, "asymmetry": 0.12}}}, "structure": {"cell": {"a": 5.954, "b": 7.209, "c": 14.386, "alpha": 91.32, "beta": 101.6, "gamma": 93.45}, "sites": [["C", "2i", 0.0189, 0.276, 0.2494], ["C", "2i", 0.0017, 0.2065, 0.7752], ["C", "2i", 0.0521, 0.7353, 0.8487], ["C", "2i", 0.0615, 0.76, 0.5875], ["C", "2i", 0.0742, 0.2634, 0.6117], ["C", "2i", 0.0793, 0.2159, 0.8726], ["C", "2i", 0.1441, 0.6884, 0.433], ["C", "2i", 0.1341, 0.7733, 0.6916], ["C", "2i", 0.1568, 0.1919, 0.4577], ["C", "2i", 0.1437, 0.2743, 0.7157], ["C", "2i", 0.2101, 0.6993, 0.531], ["C", "2i", 0.2245, 0.204, 0.5556], ["C", "2i", 0.2768, 0.7977, 0.8896], ["C", "2i", 0.3577, 0.3521, 0.7625], ["C", "2i", 0.3596, 0.8354, 0.7339], ["C", "2i", 0.4167, 0.3567, 0.8606], ["C", "2i", 0.4304, 0.8481, 0.832], ["H", "2i", 0.0675, 0.3053, 0.1065], ["H", "2i", 0.1935, 0.3269, 0.2807], ["H", "2i", 0.2601, 0.6372, 0.3908], ["H", "2i", 0.2718, 0.1383, 0.4155], ["H", "2i", 0.3327, 0.8066, 0.966], ["H", "2i", 0.3771, 0.6547, 0.5644], ["H", "2i", 0.3927, 0.162, 0.589], ["H", "2i", 0.3949, 0.1019, 0.1365], ["H", "2i", 0.4791, 0.8772, 0.6894], ["N", "2i", 0.2816, 0.2893, 0.9148], ["F", "2i", 0.0567, 0.855, 0.0722], ["F", "2i", 0.2074, 0.8742, 0.2609], ["F", "2i", 0.3778, 0.5677, 0.097], ["F", "2i", 0.4932, 0.5726, 0.2867]], "relaxed_in": "r²SCAN+rVV10", "starting_structure": "a measured one from the Crystallography Open Database"}, "ground_state": {"method": "r²SCAN+rVV10", "program": "dft", "energy_above_hull_meV_per_atom": 307, "magnetic_order": "none"}, "notes_on_the_results": {"notes": ["By Löwdin's projections, N's p orbital along the axis of Vzz holds 1.57 electrons, and the two across it 1.17 each on average. These counts move charge from anions to cations, so they compare only between sites with like neighbours, and to about 0.03 electron. In our tests such counts followed large changes of a gradient, but not always those of about 10%.", "Where the asymmetry is near 1, Vzz's sign and axis say little.", "The remaining notes are on the crystal's structure and ground state.", "Its volume ends 8% smaller than in the measured structure from which it began. The calculation leaves out thermal and zero-point expansion."]}, "run_times": {"this_property": ["r²SCAN+rVV10 single point with electric field gradients (62 atoms, 80 k-points): 34 s on 16 vCPUs (Intel Xeon).", "r²SCAN+rVV10 single point (62 atoms, 80 k-points): 70 s on 16 vCPUs (Intel Xeon).", "Together these used 28 vCPU-minutes."]}}